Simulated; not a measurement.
{"formula": "Ga4As3P", "space_group": "P-43m", "property": "surface energy and band edges", "of": {"face": "(2 1 0)", "terminations": ["half a plane of Ga, with half a plane of As at 0.60 Å, 2 Ga at 1.21 Å and AsP at 1.85 Å beneath it as cut", "half a plane of As, with half a plane of Ga at 0.64 Å and AsP at 1.25 Å beneath it as cut"]}, "method": {"name": "r²SCAN on a slab", "program": "dft"}, "notes": ["The cut isn't flat, but goes round some atoms.", "The cut breaks 9.9 Ga–As (2.44 Å) and 1.4 Ga–P (2.39 Å) bonds per nm², for the two new faces together.", "The slab's two sides differ, so its energy and stress are their means, and any pair of numbers is in the order of the terminations.", "The slab is bare and stoichiometric. A learned potential (PET-OMat) chose its cut.", "The remaining notes are on the crystal's structure and ground state.", "The gap in r²SCAN is typically 20 to 30% too narrow, by our tests."], "caution": "Some of these results are doubtful; see the notes after them.", "values": {"mean_surface_energy_J_per_m2": null, "ionisation_energy_eV": null, "electron_affinity_eV": null}, "structure": {"cell": {"a": 5.611}, "sites": [["Ga", "4e", 0.2457, 0.2457, 0.2457], ["As", "3c", 0, 0.5, 0.5], ["P", "1a", 0, 0, 0]], "relaxed_in": "r²SCAN", "starting_structure": "an ordered model of a disordered alloy, made by putting other elements into a structure from the Materials Project or the Crystallography Open Database and relaxing it with the learned potential PET-OMat", "slab": {"atoms": 56, "thickness_A": 17.6, "surface_cell": {"a": 5.61, "b": 12.55, "gamma": 90.0}}}, "ground_state": {"method": "r²SCAN", "program": "dft", "energy_above_hull_meV_per_atom": 5, "magnetic_order": "none"}, "notes_on_the_results": {"notes": ["As cut, the slab has an electric field inside, from a polar cut or from charge that passes between its sides, and it wasn't relaxed. Another termination of this face needn't have one. Such a field tilts a slab's levels, and makes its energy depend on its thickness. So its figures are unreliable, and none is given as a value."], "on_the_method": {"known_error": "None applies, since it gives no value."}}, "run_times": {"this_property": ["The learned potential PET-OMat, first guess at the structure, which DFT may not use (8 atoms): 9 s on 4 vCPUs (Intel Xeon).", "The learned potential PET-OMat, screening and relaxations of candidate slabs, 3 runs (at most 128 atoms): from 71 s (1 face) to 2.3 min (9 faces) on 16 vCPUs, summing to 4.8 min.", "r²SCAN single point, 21 runs: from 16 s (48 atoms, 6 k-points, cell with vacuum) to 4.0 min (56 atoms, 50 k-points, cell with vacuum) on 16 vCPUs, summing to 25 min.", "r²SCAN single point, 7 runs: from 8 s (8 atoms, 80 k-points) to 86 s (8 atoms, 1,300 k-points) on 4 vCPUs (AMD EPYC), summing to 3.3 min.", "r²SCAN relaxation in a fixed cell, 10 runs (cell with vacuum): from 18 s (24 atoms, 9 k-points, 4 steps) to 2.6 min (112 atoms, 4 k-points, 6 steps) on 16 vCPUs (AMD EPYC), summing to 10 min.", "r²SCAN single point with band energies, 5 runs (cell with vacuum): from 67 s (40 atoms, 12 k-points, bands at 22 k-points) to 5.4 min (112 atoms, 9 k-points, bands at 12 k-points) on 16 vCPUs (AMD EPYC), summing to 12 min.", "r²SCAN single point with band energies, 2 runs (8 atoms, bands at 1 k-point): 5 s (54 k-points) and 6 s (5×5×5 k-mesh) on 4 vCPUs (AMD EPYC).", "HSE06 single point with band energies (8 atoms, 5×5×5 k-mesh, bands at 2 k-points): 26 s on 16 vCPUs (AMD EPYC).", "HSE06 single point, 4 runs (cell with vacuum): from 4.2 min (24 atoms, 6 k-points) to 75 min (48 atoms, 6 k-points) on 16 vCPUs, summing to 2.1 h.", "HSE06 single point (80 atoms, 4 k-points, cell with vacuum): 59 min on 32 vCPUs (AMD EPYC).", "Together these used 79 vCPU-hours.", "These runs were for 6 cuts of its faces together."]}}